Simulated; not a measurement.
{"material": "amorphous Hf₀.₆Ga₀.₄O₁.₁N₀.₄₇ on InAs", "family": "amorphous insulators on silicon, germanium and other cubic channels", "design": {"channel": "InAs", "host": "Hf", "guest": "Ga", "share": 0.4, "nitrogen": 0.3}, "what": "one cell of amorphous Hf₀.₆Ga₀.₄O₁.₁N₀.₄₇", "formula": "Ga17Hf26N21O46", "method": "Quenched from the melt with the learned potential PET-MAD, which also gave the vibrations, and relaxed with its cell in r²SCAN (our DFT code). The gap with vibrations is from one snapshot, so its difference from the gap at rest is noisy. A gap is at Γ. It passes over one filled level for every 20 anions, and up to as many empty ones that are spread over fewer than ten atoms. The optical permittivity is from r²SCAN in VASP.", "check_against_measurements": {"summary": "This method failed its check, against internal photoemission from one group on 12 channels and photoemission from seven groups on silicon. Between channels, a change in the insulator's conduction edge over the channel's valence edge was 0.68 eV off (root mean square), where 0.5 was allowed and predicting no change gives 0.70. A change of insulator was 0.69 eV off for electrons, against 0.64, and 0.87 for holes, against 0.92. Without silica, both were about twice as far off as predicting no change. Against internal photoemission, the conduction edges of insulators other than silica lay 0.5 eV too low on silicon, on average, and 0.5 eV too high on germanium. Barriers for holes were 0.7 eV too high on average, and Al₂O₃'s and HfO₂'s on silicon 0.9 to 2.3 eV too high. Nine of the alloy channels weren't compared, SiGe among them. The channel's gap, which the barrier for electrons subtracts, is unchecked, as are the density, the permittivity and the bonds.", "properties": {}}, "caveats": ["By our own rule, a cell is partly crystallised if its cations' strongest Bragg peak is over half a perfect crystal's. Glassy ones have 0.15 to 0.4 of it, and some lie between.", "The hybrid's gaps of these glasses can miss those of real films by about 2 eV either way. Silica's is 9.9 eV against a measured 8.9 (Afanas'ev and Stesmans, 2000)."], "quench_ps": 14.1, "partly_crystallised": false, "density_g_cm3": 7.98, "optical_permittivity_zz": 4.612, "gap_ev": {"r2scan": 3.146, "hse06": 4.022, "dielectric_dependent_pbe0": 4.478, "dielectric_dependent_pbe0_with_vibrations": 4.392}, "cations": {"Ga": {"anions_around": 4.0, "median_bond_angstrom": 1.906}, "Hf": {"anions_around": 6.192, "median_bond_angstrom": 2.12}}, "largest_force_left_ev_angstrom": 0.039, "structure_from_learned_potential": {"lattice_angstrom": [[11.282, 0.0, 0.0], [0.0, 11.282, 0.0], [0.0, 0.0, 11.282]], "sites_fractional": [["O", 0.9028, 0.964, 0.7399], ["Ga", 0.5675, 0.3665, 0.148], ["O", 0.0183, 0.0942, 0.5544], ["N", 0.0478, 0.6181, 0.551], ["Ga", 0.5442, 0.9926, 0.7534], ["O", 0.2564, 0.3163, 0.6085], ["Ga", 0.0083, 0.1804, 0.2695], ["N", 0.82, 0.7103, 0.8978], ["O", 0.2876, 0.7447, 0.3218], ["Hf", 0.8634, 0.7484, 0.0833], ["O", 0.4751, 0.89, 0.2151], ["Hf", 0.6354, 0.7563, 0.9095], ["O", 0.0535, 0.1632, 0.9812], ["Hf", 0.5786, 0.6925, 0.5843], ["O", 0.2277, 0.0833, 0.6323], ["O", 0.704, 0.4643, 0.7628], ["O", 0.1431, 0.9901, 0.8162], ["Hf", 0.8205, 0.5276, 0.8863], ["Ga", 0.3948, 0.7683, 0.8083], ["O", 0.4513, 0.3741, 0.4828], ["O", 0.9159, 0.3161, 0.1997], ["Ga", 0.4673, 0.2515, 0.3753], ["Ga", 0.6699, 0.9945, 0.9875], ["O", 0.652, 0.5755, 0.9655], ["Hf", 0.0515, 0.344, 0.9651], ["O", 0.5046, 0.0692, 0.6134], ["N", 0.9757, 0.8772, 0.9974], ["N", 0.2454, 0.9776, 0.0577], ["Ga", 0.41, 0.9265, 0.0723], ["Hf", 0.1042, 0.6185, 0.7298], ["O", 0.8868, 0.5697, 0.0783], ["N", 0.7575, 0.7259, 0.5133], ["Hf", 0.3505, 0.9556, 0.5539], ["N", 0.5343, 0.6751, 0.7639], ["O", 0.7911, 0.7253, 0.2539], ["Hf", 0.6389, 0.8371, 0.2432], ["O", 0.2498, 0.5202, 0.6876], ["Hf", 0.1497, 0.8482, 0.9326], ["N", 0.4073, 0.0959, 0.4036], ["Hf", 0.9535, 0.7103, 0.4294], ["O", 0.8802, 0.176, 0.3747], ["Hf", 0.858, 0.197, 0.5492], ["Hf", 0.7107, 0.5846, 0.3595], ["N", 0.6275, 0.2252, 0.4257], ["O", 0.211, 0.306, 0.0518], ["O", 0.6347, 0.5294, 0.522], ["N", 0.6666, 0.4486, 0.2526], ["Hf", 0.2472, 0.5928, 0.9821], ["Hf", 0.7796, 0.0956, 0.7752], ["O", 0.2105, 0.8536, 0.5816], ["N", 0.003, 0.033, 0.1924], ["O", 0.9259, 0.1976, 0.7255], ["O", 0.4258, 0.3151, 0.2265], ["Hf", 0.1894, 0.6357, 0.238], ["Hf", 0.9235, 0.4817, 0.5591], ["O", 0.1055, 0.5161, 0.91], ["O", 0.4821, 0.3758, 0.7168], ["N", 0.7023, 0.848, 0.0712], ["O", 0.0408, 0.7497, 0.2755], ["O", 0.8694, 0.3607, 0.9568], ["N", 0.6766, 0.9174, 0.8237], ["O", 0.2006, 0.9634, 0.3526], ["Hf", 0.5859, 0.0506, 0.4604], ["Ga", 0.9352, 0.4823, 0.214], ["O", 0.4176, 0.6231, 0.5147], ["O", 0.0414, 0.7853, 0.7641], ["Ga", 0.2932, 0.0512, 0.7861], ["Hf", 0.1031, 0.2226, 0.6498], ["Hf", 0.756, 0.295, 0.3062], ["N", 0.2447, 0.7118, 0.844], ["O", 0.3137, 0.5364, 0.1425], ["N", 0.1788, 0.7361, 0.0828], ["O", 0.0946, 0.4781, 0.1711], ["O", 0.3711, 0.48, 0.8997], ["O", 0.6822, 0.2221, 0.1649], ["Ga", 0.2568, 0.1117, 0.3461], ["Hf", 0.6156, 0.3554, 0.5808], ["Ga", 0.7913, 0.8891, 0.5074], ["Hf", 0.308, 0.3607, 0.7771], ["O", 0.9407, 0.5238, 0.7417], ["N", 0.3343, 0.1865, 0.8771], ["O", 0.5987, 0.1336, 0.8258], ["Hf", 0.5495, 0.4869, 0.8508], ["N", 0.5816, 0.3326, 0.9816], ["N", 0.4965, 0.851, 0.5052], ["O", 0.7898, 0.3658, 0.5003], ["O", 0.0113, 0.3333, 0.5466], ["N", 0.3926, 0.9242, 0.7457], ["Ga", 0.219, 0.1396, 0.005], ["Ga", 0.4267, 0.7457, 0.3914], ["Ga", 0.9002, 0.8388, 0.8386], ["Hf", 0.1277, 0.9054, 0.2076], ["N", 0.1645, 0.2346, 0.3015], ["O", 0.9571, 0.8736, 0.5065], ["O", 0.4621, 0.8038, 0.967], ["O", 0.7043, 0.9478, 0.3648], ["N", 0.8942, 0.5385, 0.3702], ["O", 0.7151, 0.231, 0.6634], ["Ga", 0.4943, 0.1918, 0.9366], ["Ga", 0.7437, 0.2581, 0.0122], ["N", 0.8, 0.1043, 0.9672], ["O", 0.5173, 0.0511, 0.0292], ["Ga", 0.9457, 0.0448, 0.0374], ["Hf", 0.2476, 0.3731, 0.2155], ["Hf", 0.3127, 0.4784, 0.5199], ["Hf", 0.0699, 0.9409, 0.6389], ["O", 0.1307, 0.3096, 0.8085], ["O", 0.5649, 0.689, 0.3165], ["O", 0.2368, 0.4896, 0.3631], ["O", 0.7508, 0.035, 0.5726]]}, "structure_after_r2scan": {"lattice_angstrom": [[11.224, 0.046, -0.045], [0.046, 11.428, 0.095], [-0.045, 0.095, 11.124]], "sites_fractional": [["O", 0.9027, 0.9639, 0.7364], ["Ga", 0.5657, 0.365, 0.1429], ["O", 0.0195, 0.0966, 0.5538], ["N", 0.0437, 0.6226, 0.5454], ["Ga", 0.5459, 0.9878, 0.7533], ["O", 0.2596, 0.3161, 0.6123], ["Ga", 0.0086, 0.1779, 0.2722], ["N", 0.8222, 0.7082, 0.8993], ["O", 0.2755, 0.7514, 0.3156], ["Hf", 0.872, 0.7468, 0.0858], ["O", 0.4745, 0.8765, 0.2232], ["Hf", 0.636, 0.7535, 0.9112], ["O", 0.0553, 0.164, 0.9886], ["Hf", 0.571, 0.695, 0.575], ["O", 0.2314, 0.0835, 0.6271], ["O", 0.7016, 0.4638, 0.7603], ["O", 0.1451, 0.9929, 0.8172], ["Hf", 0.8217, 0.5276, 0.8851], ["Ga", 0.3928, 0.7675, 0.8079], ["O", 0.4545, 0.3782, 0.4822], ["O", 0.9166, 0.3139, 0.1984], ["Ga", 0.4699, 0.2559, 0.3777], ["Ga", 0.6743, 0.9906, 0.9911], ["O", 0.652, 0.5738, 0.9645], ["Hf", 0.0522, 0.3436, 0.9694], ["O", 0.5041, 0.0636, 0.6108], ["N", 0.9723, 0.8809, 0.9949], ["N", 0.248, 0.9748, 0.0635], ["Ga", 0.4132, 0.9232, 0.0748], ["Hf", 0.1006, 0.623, 0.7252], ["O", 0.8853, 0.5682, 0.0782], ["N", 0.7546, 0.7339, 0.5111], ["Hf", 0.3466, 0.9543, 0.5469], ["N", 0.5331, 0.6768, 0.7613], ["O", 0.7943, 0.7214, 0.2581], ["Hf", 0.6494, 0.8346, 0.2499], ["O", 0.2447, 0.5198, 0.6871], ["Hf", 0.1493, 0.8477, 0.9337], ["N", 0.411, 0.1016, 0.3967], ["Hf", 0.9405, 0.7149, 0.4252], ["O", 0.8784, 0.1739, 0.375], ["Hf", 0.8582, 0.1994, 0.5504], ["Hf", 0.706, 0.5763, 0.3556], ["N", 0.6301, 0.227, 0.4293], ["O", 0.2153, 0.3051, 0.0527], ["O", 0.6361, 0.5327, 0.5214], ["N", 0.6661, 0.4462, 0.2469], ["Hf", 0.2413, 0.5902, 0.9833], ["Hf", 0.781, 0.0948, 0.7764], ["O", 0.2102, 0.852, 0.5873], ["N", 0.0126, 0.0301, 0.1998], ["O", 0.9289, 0.1927, 0.7272], ["O", 0.4252, 0.3187, 0.2255], ["Hf", 0.1803, 0.6322, 0.2425], ["Hf", 0.9269, 0.4804, 0.5544], ["O", 0.1003, 0.5136, 0.9087], ["O", 0.4796, 0.3793, 0.717], ["N", 0.7069, 0.8451, 0.076], ["O", 0.0325, 0.753, 0.269], ["O", 0.8685, 0.3599, 0.9557], ["N", 0.6808, 0.9154, 0.8271], ["O", 0.213, 0.9661, 0.3657], ["Hf", 0.586, 0.0527, 0.4575], ["Ga", 0.9334, 0.4777, 0.213], ["O", 0.414, 0.6265, 0.5093], ["O", 0.0399, 0.7875, 0.7668], ["Ga", 0.2968, 0.05, 0.7836], ["Hf", 0.1066, 0.2212, 0.6501], ["Hf", 0.755, 0.2926, 0.3045], ["N", 0.2429, 0.7107, 0.8446], ["O", 0.3099, 0.5402, 0.1479], ["N", 0.1706, 0.732, 0.082], ["O", 0.0932, 0.4747, 0.1655], ["O", 0.3698, 0.4813, 0.9017], ["O", 0.6797, 0.2211, 0.1647], ["Ga", 0.2578, 0.1172, 0.346], ["Hf", 0.618, 0.3601, 0.5858], ["Ga", 0.7929, 0.8947, 0.5132], ["Hf", 0.3054, 0.3611, 0.781], ["O", 0.9382, 0.5272, 0.7371], ["N", 0.3349, 0.1826, 0.8778], ["O", 0.5978, 0.1269, 0.8262], ["Hf", 0.5471, 0.4894, 0.8491], ["N", 0.5812, 0.3296, 0.9765], ["N", 0.4931, 0.8541, 0.493], ["O", 0.7905, 0.3681, 0.5], ["O", 0.0131, 0.3323, 0.5459], ["N", 0.3934, 0.9221, 0.7452], ["Ga", 0.2209, 0.1367, 0.006], ["Ga", 0.4261, 0.7665, 0.364], ["Ga", 0.8945, 0.8399, 0.8383], ["Hf", 0.1373, 0.903, 0.2185], ["N", 0.1619, 0.238, 0.3045], ["O", 0.9585, 0.8755, 0.5031], ["O", 0.4638, 0.8024, 0.9702], ["O", 0.7085, 0.9547, 0.3615], ["N", 0.895, 0.5371, 0.3686], ["O", 0.7167, 0.2333, 0.6678], ["Ga", 0.4959, 0.1871, 0.9376], ["Ga", 0.7444, 0.256, 0.01], ["N", 0.8014, 0.1026, 0.9713], ["O", 0.5205, 0.0464, 0.0357], ["Ga", 0.95, 0.0429, 0.0416], ["Hf", 0.2475, 0.3736, 0.2174], ["Hf", 0.3161, 0.483, 0.5216], ["Hf", 0.0691, 0.9422, 0.6388], ["O", 0.1292, 0.3078, 0.8104], ["O", 0.5665, 0.6864, 0.3163], ["O", 0.2321, 0.489, 0.3659], ["O", 0.75, 0.0384, 0.575]]}, "run_times": ["r²SCAN and HSE06 on the channel's crystal in our DFT code (8 atoms): 52 s on 16 vCPUs (AMD EPYC).", "melt, quench and vibrations of the glass with PET-MAD, 6 runs (110 atoms): 937 to 1,235 s each on 4 vCPUs (Intel Xeon).", "r²SCAN relaxation of the glass in our DFT code, 6 runs (110 atoms): 159 to 661 s each on 16 vCPUs (AMD EPYC, Intel Xeon).", "levels of the glass in our DFT code, once with HSE06 and twice with dielectric-dependent PBE0, 6 runs (110 atoms): 504 to 989 s each on 16 vCPUs (AMD EPYC, Intel Xeon).", "melt and quench of the insulator on the channel with PET-MAD, 10 runs (265 atoms): 1,214 to 2,891 s each on 16 vCPUs (AMD EPYC).", "r²SCAN relaxation of the stack in our DFT code, 10 runs (265 atoms): 368 to 1,745 s each on 16 vCPUs (AMD EPYC, Intel Xeon)."]}